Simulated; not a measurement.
{"formula": "Ba6SnNb4O18", "space_group": "R-3m", "property": "infrared spectrum", "method": {"name": "r²SCAN, from the harmonic vibrations at Γ and the Born charges", "program": "dft", "known_error": "In our tests of r²SCAN on 200 measured infrared and Raman lines of 41 crystals, half of the frequencies were within 1.6% and nine in ten within 7%, soft ones worst, but no intensity was compared with a measurement."}, "notes": ["By symmetry, the optical modes are 11A1g + 14Eg, seen in Raman spectra alone; 11A2u + 14Eu, seen in infrared spectra alone; and 3A1u + 3A2g, seen in neither.", "Only a few kinds of bond are examined in naming a mode's motion, so it may also stretch others.", "The lines are at their harmonic, transverse frequencies. Stability away from Γ wasn't calculated. Intensities are areas, averaged over directions and for a mole of the formula as it's written. A relative one has the largest as 100, and is null where symmetry forbids the line. Brackets give the direction of the field that is absorbed. Only the main shares of the kinetic energy are given.", "The values leave out spin–orbit coupling.", "The remaining notes are on the crystal's structure and ground state.", "In a wide-gap oxide of Ti, V, Nb, Ta, Mo or W, the gap in r²SCAN is typically 0 to 15% below the measured edge of absorption, by our tests."], "caution": "Some of these results are doubtful; see the notes after them.", "structure": {"cell": {"a": 5.816, "c": 42.607}, "sites": [["Ba", "6c", 0, 0, 0.086], ["Ba", "6c", 0, 0, 0.1864], ["Ba", "6c", 0, 0, 0.3614], ["Sn", "3a", 0, 0, 0], ["Nb", "6c", 0, 0, 0.2762], ["Nb", "6c", 0, 0, 0.4492], ["O", "18h", 0.1635, 0.8365, 0.6944], ["O", "18h", 0.1636, 0.8364, 0.2521], ["O", "18h", 0.1634, 0.8366, 0.5313]], "relaxed_in": "r²SCAN", "starting_structure": "a calculated one from the Materials Cloud three-dimensional crystals database, as copied in the data set Massive Atomic Diversity"}, "values": {"infrared_active_lines": 25, "strongest_line_cm-1": 228, "its_intensity_km_per_mol": 6936, "total_intensity_km_per_mol": 34417, "highest_polar_longitudinal_frequency_cm-1": 853, "lines": [{"frequency_cm-1": 61, "symmetry": "Eu (⊥ c)", "relative_intensity": 8, "raman_active": false, "kinetic_energy": "Ba 77%"}, {"frequency_cm-1": 68, "symmetry": "Eg", "relative_intensity": null, "raman_active": true, "kinetic_energy": "Ba 62%, Nb 26%"}, {"frequency_cm-1": 84, "symmetry": "A2g", "relative_intensity": null, "raman_active": false, "kinetic_energy": "O 100%"}, {"frequency_cm-1": 94, "symmetry": "A1g", "relative_intensity": null, "raman_active": true, "kinetic_energy": "Ba 96%"}, {"frequency_cm-1": 98, "symmetry": "A2u (∥ c)", "relative_intensity": 7, "raman_active": false, "kinetic_energy": "Ba 84%"}, {"frequency_cm-1": 102, "symmetry": "Eu (⊥ c)", "relative_intensity": 0, "raman_active": false, "kinetic_energy": "Ba 87%"}, {"frequency_cm-1": 104, "symmetry": "Eg", "relative_intensity": null, "raman_active": true, "kinetic_energy": "Ba 96%"}, {"frequency_cm-1": 108, "symmetry": "A1g", "relative_intensity": null, "raman_active": true, "kinetic_energy": "Ba 98%"}, {"frequency_cm-1": 114, "symmetry": "A1u", "relative_intensity": null, "raman_active": false, "kinetic_energy": "O 100%"}, {"frequency_cm-1": 114, "symmetry": "Eg", "relative_intensity": null, "raman_active": true, "kinetic_energy": "Ba 91%"}, {"frequency_cm-1": 116, "symmetry": "A2u (∥ c)", "relative_intensity": 0, "raman_active": false, "kinetic_energy": "Ba 93%"}, {"frequency_cm-1": 116, "symmetry": "A1g", "relative_intensity": null, "raman_active": true, "kinetic_energy": "Ba 96%"}, {"frequency_cm-1": 130, "symmetry": "Eg", "relative_intensity": null, "raman_active": true, "kinetic_energy": "O 94%"}, {"frequency_cm-1": 135, "symmetry": "A2u (∥ c)", "relative_intensity": 3, "raman_active": false, "kinetic_energy": "Ba 58%, Nb 20%"}, {"frequency_cm-1": 138, "symmetry": "Eu (⊥ c)", "relative_intensity": 41, "raman_active": false, "kinetic_energy": "Ba 54%, O 27%"}, {"frequency_cm-1": 150, "symmetry": "Eg", "relative_intensity": null, "raman_active": true, "kinetic_energy": "Ba 37%, Nb 33%, O 30%"}, {"frequency_cm-1": 151, "symmetry": "A1g", "relative_intensity": null, "raman_active": true, "kinetic_energy": "Nb 74%, O 21%"}, {"frequency_cm-1": 153, "symmetry": "Eu (⊥ c)", "relative_intensity": 1, "raman_active": false, "kinetic_energy": "O 69%, Nb 19%"}, {"frequency_cm-1": 159, "symmetry": "Eu (⊥ c)", "relative_intensity": 4, "raman_active": false, "kinetic_energy": "O 52%, Nb 22%, Ba 17%"}, {"frequency_cm-1": 163, "symmetry": "A2g", "relative_intensity": null, "raman_active": false, "kinetic_energy": "O 100%"}, {"frequency_cm-1": 164, "symmetry": "Eg", "relative_intensity": null, "raman_active": true, "kinetic_energy": "O 62%, Nb 30%"}, {"frequency_cm-1": 192, "symmetry": "A2u (∥ c)", "relative_intensity": 3, "raman_active": false, "kinetic_energy": "Nb 42%, Sn 35%, O 18%"}, {"frequency_cm-1": 209, "symmetry": "A1u", "relative_intensity": null, "raman_active": false, "kinetic_energy": "O 100%"}, {"frequency_cm-1": 228, "symmetry": "Eu (⊥ c)", "relative_intensity": 100, "raman_active": false, "kinetic_energy": "O 64%, Sn 21%"}, {"frequency_cm-1": 235, "symmetry": "Eg", "relative_intensity": null, "raman_active": true, "kinetic_energy": "O 89%"}, {"frequency_cm-1": 250, "symmetry": "A2g", "relative_intensity": null, "raman_active": false, "kinetic_energy": "O 100%"}, {"frequency_cm-1": 251, "symmetry": "A1g", "relative_intensity": null, "raman_active": true, "kinetic_energy": "Nb 78%, O 19%"}, {"frequency_cm-1": 257, "symmetry": "Eu (⊥ c)", "relative_intensity": 11, "raman_active": false, "kinetic_energy": "O 76%, Sn 16%"}, {"frequency_cm-1": 267, "symmetry": "A1u", "relative_intensity": null, "raman_active": false, "kinetic_energy": "O 100%"}, {"frequency_cm-1": 270, "symmetry": "Eu (⊥ c)", "relative_intensity": 16, "raman_active": false, "kinetic_energy": "O 84%"}, {"frequency_cm-1": 276, "symmetry": "A2u (∥ c)", "relative_intensity": 0, "raman_active": false, "kinetic_energy": "Nb 56%, Sn 34%"}, {"frequency_cm-1": 277, "symmetry": "Eg", "relative_intensity": null, "raman_active": true, "kinetic_energy": "O 53%, Nb 46%"}, {"frequency_cm-1": 293, "symmetry": "Eg", "relative_intensity": null, "raman_active": true, "kinetic_energy": "O 83%, Nb 16%"}, {"frequency_cm-1": 299, "symmetry": "Eu (⊥ c)", "relative_intensity": 36, "raman_active": false, "kinetic_energy": "Nb 60%, O 27%"}, {"frequency_cm-1": 310, "symmetry": "A2u (∥ c)", "relative_intensity": 59, "raman_active": false, "kinetic_energy": "O 67%, Nb 30%"}, {"frequency_cm-1": 340, "symmetry": "Eu (⊥ c)", "relative_intensity": 0, "raman_active": false, "kinetic_energy": "O 94%"}, {"frequency_cm-1": 351, "symmetry": "Eg", "relative_intensity": null, "raman_active": true, "kinetic_energy": "O 92%"}, {"frequency_cm-1": 394, "symmetry": "Eu (⊥ c)", "relative_intensity": 0, "raman_active": false, "kinetic_energy": "O 98%"}, {"frequency_cm-1": 397, "symmetry": "A1g", "relative_intensity": null, "raman_active": true, "kinetic_energy": "O 99%"}, {"frequency_cm-1": 399, "symmetry": "Eg", "relative_intensity": null, "raman_active": true, "kinetic_energy": "O 100%"}, {"frequency_cm-1": 417, "symmetry": "A2u (∥ c)", "relative_intensity": 0, "raman_active": false, "kinetic_energy": "O 93%"}, {"frequency_cm-1": 425, "symmetry": "A1g", "relative_intensity": null, "raman_active": true, "kinetic_energy": "O 88%"}, {"frequency_cm-1": 430, "symmetry": "A2u (∥ c)", "relative_intensity": 0, "raman_active": false, "kinetic_energy": "O 91%"}, {"frequency_cm-1": 433, "symmetry": "A1g", "relative_intensity": null, "raman_active": true, "kinetic_energy": "O 86%"}, {"frequency_cm-1": 468, "symmetry": "Eg", "relative_intensity": null, "raman_active": true, "kinetic_energy": "O 99%", "motion": "stretches Nb–O"}, {"frequency_cm-1": 531, "symmetry": "Eu (⊥ c)", "relative_intensity": 95, "raman_active": false, "kinetic_energy": "O 96%", "motion": "stretches Nb–O"}, {"frequency_cm-1": 537, "symmetry": "Eg", "relative_intensity": null, "raman_active": true, "kinetic_energy": "O 95%", "motion": "stretches Nb–O"}, {"frequency_cm-1": 559, "symmetry": "Eu (⊥ c)", "relative_intensity": 2, "raman_active": false, "kinetic_energy": "O 98%", "motion": "stretches Nb–O"}, {"frequency_cm-1": 574, "symmetry": "A2u (∥ c)", "relative_intensity": 56, "raman_active": false, "kinetic_energy": "O 93%", "motion": "stretches Nb–O"}, {"frequency_cm-1": 681, "symmetry": "Eg", "relative_intensity": null, "raman_active": true, "kinetic_energy": "O 83%, Nb 17%", "motion": "stretches Nb–O"}, {"frequency_cm-1": 691, "symmetry": "Eu (⊥ c)", "relative_intensity": 49, "raman_active": false, "kinetic_energy": "O 83%, Nb 17%", "motion": "stretches Nb–O"}, {"frequency_cm-1": 718, "symmetry": "A1g", "relative_intensity": null, "raman_active": true, "kinetic_energy": "O 90%", "motion": "stretches Nb–O"}, {"frequency_cm-1": 771, "symmetry": "A2u (∥ c)", "relative_intensity": 1, "raman_active": false, "kinetic_energy": "O 97%", "motion": "stretches Nb–O"}, {"frequency_cm-1": 778, "symmetry": "A1g", "relative_intensity": null, "raman_active": true, "kinetic_energy": "O 98%", "motion": "stretches Nb–O"}, {"frequency_cm-1": 847, "symmetry": "A1g", "relative_intensity": null, "raman_active": true, "kinetic_energy": "O 95%", "motion": "stretches Nb–O"}, {"frequency_cm-1": 849, "symmetry": "A2u (∥ c)", "relative_intensity": 2, "raman_active": false, "kinetic_energy": "O 95%", "motion": "stretches Nb–O"}]}, "ground_state": {"method": "r²SCAN", "program": "dft", "energy_above_hull_meV_per_atom": 0, "magnetic_order": "none"}, "notes_on_the_results": {"notes": ["The second strongest line, at 531 cm⁻¹, is 95% as strong as the strongest, so a small error could make them change places.", "The Born charges, as means over directions and each element's atoms, are 2.85 for Ba, 5.01 for Sn, 6.29 for Nb and −2.63 for O. A line's dipole needn't follow from the mean Born charges, since their principal values run from 2.35 to 3.54 for Ba, from 4.74 to 7.15 for Nb and from −4.95 to −1.63 for O."]}, "run_times": {"this_property": ["r²SCAN DFPT Γ-point phonons, permittivity and Born charges with their ground state (29 atoms, 32 k-points, further k-points of its own for the field's response): 1.8 min on 16 vCPUs (AMD EPYC)."]}}